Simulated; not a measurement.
{"material": "Al(111) on BAs(110) (zinc blende structure)", "family": "metal films on ceramics with which they would react", "design": {"metal": "Al(111)", "substrate": "BAs(110)"}, "interface": "Al(111) on BAs(110) (zinc blende structure)", "metal_structure": "fcc", "model": "A clean film on a clean face, at 0 K. It is strained to a common cell with at least six of its atoms to a layer, and never to a smaller one or a multiple of that, even where the two lattices match, so it usually meets the face at many different sites. The work of adhesion is the work to part them, or twice the metal's surface energy if that is less. The contact angle follows from it by the Young–Dupré equation.", "method": "r²SCAN+rVV10 with PAW at 450 eV, in the DFT code. The learned potential PET-MAD searched for the face's reconstruction and the film's placing, and DFT relaxed the lowest that it found, with the ceramic's lower half held and the film's outer layers rigid. There is no dipole correction. Each material's crystal and surface energy, and an insulator's band edges, were calculated once beforehand, and aren't among this design's timed runs.", "check_against_measurements": {"summary": "This method failed its check. On 45 pairs that would react, changes in the work of adhesion were 1.3 J/m² from those of liquid drops, mostly read at second hand, where 0.45 was allowed and predicting none gives 0.94. Under half of the large changes had the right sign. The drops' works were divided by 0.78, for temperature. A real drop lies on the products of its reaction, while this film lies on the unreacted crystal. The angle was not scored, and the height and any barrier are unchecked.", "properties": {}}, "work_of_adhesion_J_per_m2": 1.47, "work_to_part_J_per_m2": 1.47, "work_to_part_before_sides_relax_J_per_m2": 2.78, "work_to_part_by_PET_MAD_J_per_m2": 1.17, "given_back_as_sides_relax_J_per_m2": {"film": 0.23, "ceramic": 1.08}, "contact_angle_degrees": 65, "metal_surface_energy_J_per_m2": 1.03, "ceramic_surface_energy_mean_of_both_faces_J_per_m2": 1.72, "first_layer_above_highest_ceramic_atom_angstrom": 2.09, "first_layer_to_nearest_ceramic_atom": {"Al–As": {"least_angstrom": 2.51, "mean_angstrom": 2.82, "film_atoms": 12, "film_atoms_near_the_least": 8, "near_means_within_angstrom": 0.35}, "Al–B": {"least_angstrom": 2.24, "mean_angstrom": 2.72, "film_atoms": 12, "film_atoms_near_the_least": 7, "near_means_within_angstrom": 0.35}}, "in_the_top_angstrom_of_a_cell_of_the_bare_face": "1 As and 1 B", "area_angstrom2": 80.6, "film_principal_strains": [-0.0027, -0.0228], "angle_as_laid_between_film_shortest_in_plane_bond_and_face_shortest_repeat_degrees": 25.2, "k_mesh": [3, 3, 1], "electron_barrier_with_HSE06_edges_eV": 1.38, "ceramic_HSE06_gap_on_its_mesh_eV": 1.84, "barrier_range_over_the_middle_atoms_eV": 0.16, "barrier_definition": "The bulk's HSE06 conduction edge, lined up on the electrostatic potential at the slab's middle atoms, less the slab's r²SCAN+rVV10 Fermi level. The range is the span of those atoms' line-ups. That span is between single sites of a thin, relaxed slab, and isn't the mean's error. In 173 test designs the innermost atoms alone moved the mean by at most about 0.25 eV.", "bulk_HSE06_and_r2SCAN_edges_seconds_on_16_CPUs": 22, "structure_relaxed_by_PET_MAD": {"cell_angstrom": [[-6.752, 4.775, 0.0], [-3.376, -9.549, 0.0], [0.0, 0.0, 27.28]], "elements": ["As", "As", "As", "As", "As", "B", "B", "B", "B", "B", "As", "As", "As", "As", "As", "B", "B", "B", "B", "B", "As", "As", "As", "As", "As", "B", "B", "B", "B", "B", "As", "As", "As", "As", "As", "B", "B", "B", "B", "B", "As", "As", "As", "As", "As", "B", "B", "B", "B", "B", "Al", "Al", "Al", "Al", "Al", "Al", "Al", "Al", "Al", "Al", "Al", "Al", "Al", "Al", "Al", "Al", "Al", "Al", "Al", "Al", "Al", "Al", "Al", "Al", "Al", "Al", "Al", "Al", "Al", "Al", "Al", "Al", "Al", "Al", "Al", "Al", "Al", "Al", "Al", "Al", "Al", "Al", "Al", "Al", "Al", "Al", "Al", "Al"], "positions_angstrom": [[-3.374, -0.196, 5.5], [-6.75, -4.97, 5.5], [-6.75, 4.579, 5.5], [-3.374, -4.97, 5.5], [-6.75, -0.196, 5.5], [-5.061, -5.93, 6.238], [-5.061, -1.156, 6.238], [-8.438, -1.156, 6.238], [-1.685, -1.156, 6.238], [-8.438, -5.93, 6.238], [-6.751, -3.533, 7.475], [-6.751, 1.242, 7.475], [-3.375, -3.533, 7.475], [-3.375, 1.242, 7.475], [-3.375, -8.307, 7.475], [-5.063, -2.37, 7.365], [-5.063, 2.405, 7.365], [-1.687, -2.37, 7.365], [-5.063, -7.144, 7.365], [-8.439, -2.37, 7.365], [-5.064, -1.194, 9.118], [-5.064, 3.581, 9.118], [-1.688, -1.194, 9.118], [-5.064, -5.968, 9.118], [-8.44, -1.194, 9.118], [-6.752, -4.775, 9.118], [-6.752, -0.0, 9.118], [-3.376, -4.775, 9.118], [-3.376, -0.0, 9.118], [0.0, 0.0, 9.118], [-6.75, -3.593, 10.838], [-6.762, 1.206, 10.822], [-3.381, -3.606, 10.851], [-3.376, 1.196, 10.829], [-3.364, -8.34, 10.819], [-5.07, -2.434, 10.779], [-5.07, 2.376, 10.777], [-1.705, -2.404, 10.809], [-5.052, -7.19, 10.785], [-8.424, -2.39, 10.805], [-5.08, -1.244, 12.44], [-5.087, 3.613, 12.452], [-1.679, -1.187, 12.492], [-5.088, -6.048, 12.49], [-8.408, -1.212, 12.542], [-6.711, -4.782, 12.534], [-6.691, 0.052, 12.534], [-3.382, -4.764, 12.616], [-3.44, -0.007, 12.516], [-6.787, 4.839, 12.511], [-8.385, -5.608, 14.989], [-10.497, -3.892, 14.58], [-11.04, -6.697, 14.86], [-10.883, -9.338, 14.789], [-8.097, -2.574, 14.762], [-12.796, -2.272, 14.813], [-13.188, -4.924, 14.776], [-13.4, -8.103, 14.483], [-10.37, -1.097, 14.837], [-8.581, -8.211, 13.963], [-15.531, -6.427, 14.9], [-12.797, 0.535, 14.648], [-7.418, -4.13, 17.149], [-9.668, -2.552, 17.135], [-9.991, -5.313, 17.126], [-10.231, -8.118, 17.172], [-10.523, -10.883, 17.121], [-11.941, -0.964, 17.11], [-12.209, -3.733, 17.122], [-12.519, -6.525, 17.131], [-12.783, -9.309, 17.05], [-14.477, -2.187, 17.208], [-14.745, -4.93, 17.088], [-15.016, -7.756, 17.178], [-6.503, -2.823, 19.477], [-8.754, -1.232, 19.477], [-9.035, -4.017, 19.477], [-9.316, -6.802, 19.477], [-9.598, -9.587, 19.477], [-11.004, 0.36, 19.477], [-11.286, -2.426, 19.477], [-11.567, -5.211, 19.477], [-11.848, -7.996, 19.477], [-13.536, -0.834, 19.477], [-13.818, -3.619, 19.477], [-14.099, -6.404, 19.477], [-8.378, -5.476, 21.78], [-10.629, -3.884, 21.78], [-10.91, -6.67, 21.78], [-11.192, -9.455, 21.78], [-8.097, -2.691, 21.78], [-12.88, -2.293, 21.78], [-13.161, -5.078, 21.78], [-13.442, -7.863, 21.78], [-10.348, -1.099, 21.78], [-8.66, -8.261, 21.78], [-15.693, -6.272, 21.78], [-12.598, 0.492, 21.78]]}, "structure_relaxed_by_DFT": {"cell_angstrom": [[-6.752, 4.775, 0.0], [-3.376, -9.549, 0.0], [0.0, 0.0, 27.28]], "elements": ["As", "As", "As", "As", "As", "B", "B", "B", "B", "B", "As", "As", "As", "As", "As", "B", "B", "B", "B", "B", "As", "As", "As", "As", "As", "B", "B", "B", "B", "B", "As", "As", "As", "As", "As", "B", "B", "B", "B", "B", "As", "As", "As", "As", "As", "B", "B", "B", "B", "B", "Al", "Al", "Al", "Al", "Al", "Al", "Al", "Al", "Al", "Al", "Al", "Al", "Al", "Al", "Al", "Al", "Al", "Al", "Al", "Al", "Al", "Al", "Al", "Al", "Al", "Al", "Al", "Al", "Al", "Al", "Al", "Al", "Al", "Al", "Al", "Al", "Al", "Al", "Al", "Al", "Al", "Al", "Al", "Al", "Al", "Al", "Al", "Al"], "positions_angstrom": [[-3.374, -0.196, 5.5], [-6.75, -4.97, 5.5], [-6.75, 4.579, 5.5], [-3.374, -4.97, 5.5], [-6.75, -0.196, 5.5], [-5.061, -5.93, 6.238], [-5.061, -1.156, 6.238], [-8.438, -1.156, 6.238], [-1.685, -1.156, 6.238], [-8.438, -5.93, 6.238], [-6.751, -3.533, 7.475], [-6.751, 1.242, 7.475], [-3.375, -3.533, 7.475], [-3.375, 1.242, 7.475], [-3.375, -8.307, 7.475], [-5.063, -2.37, 7.365], [-5.063, 2.405, 7.365], [-1.687, -2.37, 7.365], [-5.063, -7.144, 7.365], [-8.439, -2.37, 7.365], [-5.064, -1.194, 9.118], [-5.064, 3.581, 9.118], [-1.688, -1.194, 9.118], [-5.064, -5.968, 9.118], [-8.44, -1.194, 9.118], [-6.752, -4.775, 9.118], [-6.752, 0.0, 9.118], [-3.376, -4.775, 9.118], [-3.376, 0.0, 9.118], [0.0, 0.0, 9.118], [-6.753, -3.6, 10.837], [-6.76, 1.198, 10.822], [-3.381, -3.615, 10.848], [-3.377, 1.184, 10.832], [-3.366, -8.345, 10.819], [-5.068, -2.438, 10.776], [-5.068, 2.366, 10.763], [-1.703, -2.413, 10.791], [-5.058, -7.196, 10.775], [-8.423, -2.395, 10.791], [-5.076, -1.237, 12.428], [-5.087, 3.603, 12.411], [-1.679, -1.187, 12.459], [-5.088, -6.035, 12.467], [-8.402, -1.202, 12.511], [-6.728, -4.788, 12.533], [-6.689, 0.057, 12.542], [-3.382, -4.776, 12.604], [-3.434, -0.013, 12.511], [-6.778, 4.821, 12.502], [-8.392, -5.554, 14.98], [-10.515, -3.888, 14.549], [-11.052, -6.686, 14.844], [-10.926, -9.339, 14.789], [-8.094, -2.58, 14.739], [-12.8, -2.258, 14.825], [-13.21, -4.923, 14.763], [-13.406, -8.104, 14.432], [-10.366, -1.108, 14.861], [-8.616, -8.174, 14.022], [-15.563, -6.441, 14.876], [-12.791, 0.522, 14.624], [-7.413, -4.12, 17.144], [-9.671, -2.559, 17.124], [-10.0, -5.304, 17.136], [-10.226, -8.106, 17.143], [-10.529, -10.882, 17.129], [-11.944, -0.968, 17.12], [-12.216, -3.733, 17.116], [-12.521, -6.528, 17.126], [-12.79, -9.308, 17.078], [-14.484, -2.19, 17.176], [-14.76, -4.928, 17.055], [-15.012, -7.759, 17.145], [-6.493, -2.81, 19.45], [-8.744, -1.218, 19.45], [-9.025, -4.003, 19.45], [-9.306, -6.788, 19.45], [-9.588, -9.574, 19.45], [-10.994, 0.373, 19.45], [-11.276, -2.412, 19.45], [-11.557, -5.197, 19.45], [-11.838, -7.982, 19.45], [-13.526, -0.82, 19.45], [-13.808, -3.605, 19.45], [-14.089, -6.391, 19.45], [-8.368, -5.462, 21.753], [-10.619, -3.871, 21.753], [-10.9, -6.656, 21.753], [-11.182, -9.441, 21.753], [-8.087, -2.677, 21.753], [-12.87, -2.279, 21.753], [-13.151, -5.064, 21.753], [-13.432, -7.85, 21.753], [-10.338, -1.086, 21.753], [-8.65, -8.247, 21.753], [-15.683, -6.258, 21.753], [-12.588, 0.506, 21.753]]}, "notes_on_the_results": {"warnings": ["By PET-MAD's energies of known phases, these two would react, by 0.36 eV an atom. This is their contact before any new phase has grown."]}, "run_times": ["search of a film's placings with PET-MAD (98 atoms): 76 s on 16 vCPUs (AMD EPYC).", "r²SCAN+rVV10 relaxation of a slab, 5 runs (48 to 98 atoms): 49 to 490 s each on 16 vCPUs (Intel Xeon).", "r²SCAN+rVV10 levels of a slab (98 atoms): 66 s on 16 vCPUs (Intel Xeon)."]}